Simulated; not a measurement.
{"material": "GaN with La on 8.33% of the cation sites, as a (0001) film at +1% biaxial strain", "series": ["GaN with 4 X on cation sites, in a cell of 48 formula units, as a film at +1% strain: the element X changes", "Wurtzites with 4 La on cation sites, in a cell of 48 formula units, as a film at +1% strain: the host changes", "GaN with 4 La on cation sites, in a cell of 48 formula units, as a film: the strain changes", "GaN with n La on cation sites, in a cell of 48 formula units, as a film at +1% strain: the number n changes"], "method": "Plane-wave PAW DFT in our DFT code, with static nuclei, in a neutral periodic cell of 48 formula units, Ga44La4N48. Structures were searched with the learned potential PET-MAD, which also proposed the steps, and relaxed on r²SCAN+rVV10's forces at the k-point (¼, ¼, ¼). Values in r²SCAN, PBEsol and LDA are each relaxed again in that functional, on its own lattice, and HSE06's are single points on the r²SCAN+rVV10 structures. Energies, gaps and charges are taken on four k-points that include Γ, after a search for lower electronic states, which also tries spin in the main method, and in the others if the gap is narrow. A gap is between the last filled and the first empty level there, a defect's included. The smooth cutoff is centred at 570 eV, or 510 eV in HSE06. The film is a bulk cell with no surfaces, whose plane is held at this strain from the same composition's stress-free wurtzite phase (positive is tensile). Its height is free. The cations are in one fixed quasi-random arrangement. Coordinations are Hoppe's effective ones, with their weighted bond lengths. The layered structure is the wurtzite's own cell, relaxed with each column's mean buckling held at zero, so it needn't be a minimum. Two cells' levels are lined up by the mean electrostatic potential at their N atoms. There is no vibrational, surface or interface energy.", "known_errors": ["The checks against measurements give mean differences, for r²SCAN+rVV10 unless another method is named. Our marks were set beforehand. A value's is in brackets, and changes between compositions or stresses have to be within 50% of their size, with 80% going the right way.", "The lattice constant a, against AlScN and GaScN films: 0.8% off on 13 values (mark 1%); the changes are 31% off; 9 of 9 go the right way. This met our marks.", "The ratio c/a, against AlScN, AlBN, GaScN and ZnMgO films: 0.9% off on 20 values (mark 1.5%); the changes are 33% off; 12 of 12 go the right way. This met our marks.", "The HSE06 gap, against AlScN, AlBN, AlYN and ZnMgO films: 12% off on 13 values (mark 10%); the changes are 39% off; 7 of 8 go the right way. This missed our marks.", "The dopant's share past which rock salt is lower than wurtzite, against where it first appears in films: 33% off on 4 values (mark 25%). This missed our marks. It's 49% against 35 to 40% in AlScN, 37% against 58% in ZnMgO, and 19% against 30% in AlCrN.", "Other dopants weren't checked, nor the effects of vacancies or strain.", "VASP's r²SCAN+rVV10 differs by 1% on 7 energies (of 339 meV per formula unit on average).", "In undoped crystals, on 33 energies (of 350 meV per formula unit on average), the differences from the RPA are 3% for r²SCAN+rVV10, 5% for r²SCAN, 9% for PBEsol, 6% for LDA and 4% for HSE06.", "A doped cell's stress-free phases are searched twice, the second time harder. So a lower form may remain.", "Another quasi-random arrangement of the dopants changed 36 energies between phases by 5% on average, and 27 meV per formula unit at most."], "energy_over_the_wurtzite_phase_meV_per_formula_unit": {"layered hexagonal (held flat)": {"r²SCAN+rVV10": 470.6, "r²SCAN": 461.7, "PBEsol": 444.1, "LDA": 467.5, "HSE06": 468.3, "methods_agree_on_the_sign": "yes"}}, "lowest_of_these": {"r²SCAN+rVV10": "wurtzite", "r²SCAN": "wurtzite", "PBEsol": "wurtzite", "LDA": "wurtzite", "HSE06": "wurtzite"}, "changes": {"from": "GaN with La on 8.33% of the cation sites, as a (0001) film at 0% biaxial strain", "the layered hexagonal (held flat) phase's energy over the wurtzite phase's, in meV per formula unit": {"r²SCAN+rVV10": -37.1, "r²SCAN": -30.7, "PBEsol": -35.9, "LDA": -39.4, "HSE06": -32.0, "methods_agree_on_the_sign": "yes"}, "the wurtzite phase's gap, in eV": {"r²SCAN+rVV10": -0.04, "r²SCAN": -0.04, "PBEsol": -0.03, "LDA": -0.03, "HSE06": -0.05, "methods_agree_on_the_sign": "too close to tell"}, "the wurtzite phase's last filled and first empty levels, in eV": {"HSE06": [-0.03, -0.07]}}, "phases": {"wurtzite": {"search": "PET-MAD relaxed 17 starts, of which 17 kept this phase, and r²SCAN+rVV10 refined 1.", "r²SCAN+rVV10": {"a_A": 3.281, "c_A": 5.217, "c_over_a": 1.59, "mean_u": 0.3815, "least_and_most_buckling_of_a_column_A": [0.42, 0.69], "volume_per_cation_site_A3": 24.31, "by_element": {"Ga": {"coordination": 4.0, "bond_A": 1.965, "bader_charge_e": 1.64}, "La": {"coordination": 4.1, "bond_A": 2.339, "bader_charge_e": 1.86}, "N": {"coordination": 3.8, "bond_A": 1.971, "bader_charge_e": -1.66}}, "mean_stress_in_the_plane_GPa": 3.6}, "r²SCAN": {"a_A": 3.289, "c_A": 5.229}, "PBEsol": {"a_A": 3.285, "c_A": 5.221}, "LDA": {"a_A": 3.255, "c_A": 5.175}, "gap_eV": {"r²SCAN+rVV10": 1.84, "r²SCAN": 1.84, "PBEsol": 1.4, "LDA": 1.58, "HSE06": 2.75}}, "layered hexagonal (held flat)": {"r²SCAN+rVV10": {"a_A": 3.281, "c_A": 5.157, "c_over_a": 1.572, "mean_u": 0.5, "least_and_most_buckling_of_a_column_A": [0.0, 0.0], "volume_per_cation_site_A3": 24.04, "by_element": {"Ga": {"coordination": 3.2, "bond_A": 1.885, "bader_charge_e": 1.67}, "La": {"coordination": 3.9, "bond_A": 2.3, "bader_charge_e": 1.85}, "N": {"coordination": 3.0, "bond_A": 1.884, "bader_charge_e": -1.68}}, "mean_stress_in_the_plane_GPa": -9.4}, "r²SCAN": {"a_A": 3.289, "c_A": 5.258}, "PBEsol": {"a_A": 3.285, "c_A": 5.144}, "LDA": {"a_A": 3.255, "c_A": 5.082}, "gap_eV": {"r²SCAN+rVV10": 2.01, "r²SCAN": 1.95, "PBEsol": 1.57, "LDA": 1.78, "HSE06": 2.84}, "last_filled_and_first_empty_levels'_shifts_from_the_wurtzite_phase_eV": {"HSE06": [0.01, 0.11]}}}, "r²SCAN+rVV10_structure_of_the_wurtzite_phase": {"cell_A": [[9.842, 0.0, 0.0], [0.0, 11.365, 0.0], [0.0, 0.0, 10.433]], "fractional_positions": {"Ga": "0.9985 0.0032 0.0002; 0.1640 0.2511 0.9981; 0.0020 0.1673 0.2507; 0.1543 0.4145 0.2450; 0.9922 0.9993 0.5005; 0.1577 0.2527 0.5000; 0.9993 0.1673 0.7491; 0.1607 0.4196 0.7560; 0.9972 0.5011 0.0002; 0.1632 0.7498 0.0009; 0.0033 0.6683 0.2505; 0.1568 0.9160 0.2446; 0.9910 0.4975 0.5014; 0.1557 0.7557 0.5005; 0.0009 0.6647 0.7500; 0.1601 0.9153 0.7590; 0.3315 0.0007 0.0028; 0.5007 0.2458 0.0079; 0.3280 0.1752 0.2459; 0.5110 0.4040 0.2481; 0.5097 0.2425 0.4921; 0.3293 0.1574 0.7552; 0.3298 0.5031 0.0131; 0.4936 0.7541 0.9925; 0.3265 0.6848 0.2478; 0.5021 0.9224 0.2419; 0.5081 0.7548 0.5097; 0.3244 0.6721 0.7541; 0.5011 0.9168 0.7575; 0.6696 0.0010 0.9987; 0.8341 0.2488 0.9995; 0.6725 0.1621 0.2492; 0.8376 0.4081 0.2515; 0.6779 0.9952 0.4983; 0.8339 0.2478 0.4994; 0.6687 0.1551 0.7469; 0.8408 0.4152 0.7519; 0.6700 0.4946 0.0034; 0.8412 0.7549 0.9958; 0.8416 0.9222 0.2494; 0.6820 0.4979 0.5063; 0.8365 0.7504 0.5083; 0.6739 0.6704 0.7526; 0.8372 0.9174 0.7509", "La": "0.3358 0.9996 0.4913; 0.4999 0.4061 0.7505; 0.3291 0.5040 0.4745; 0.6646 0.6723 0.2466", "N": "0.0007 0.0072 0.1867; 0.1626 0.2522 0.1843; 0.9980 0.1626 0.4405; 0.1312 0.4051 0.4281; 0.0004 0.0023 0.6904; 0.1676 0.2508 0.6917; 0.9996 0.1675 0.9372; 0.1649 0.4180 0.9461; 0.9946 0.5028 0.1875; 0.1612 0.7512 0.1868; 0.9971 0.6620 0.4411; 0.1353 0.9091 0.4286; 0.0000 0.4990 0.6906; 0.1607 0.7543 0.6905; 0.0008 0.6652 0.9373; 0.1630 0.9166 0.9474; 0.3285 0.0053 0.1982; 0.5028 0.2402 0.1927; 0.3300 0.2006 0.4281; 0.5341 0.4040 0.4400; 0.3278 0.9918 0.7162; 0.4979 0.2100 0.6748; 0.3325 0.1686 0.9440; 0.4952 0.4159 0.9721; 0.3327 0.5038 0.2080; 0.4726 0.7685 0.1728; 0.3336 0.7087 0.4337; 0.5350 0.9044 0.4254; 0.3095 0.5131 0.6988; 0.4989 0.7504 0.6992; 0.3289 0.6674 0.9425; 0.5016 0.9214 0.9434; 0.6721 0.9993 0.1857; 0.8372 0.2451 0.1886; 0.6744 0.1585 0.4367; 0.8352 0.4118 0.4395; 0.6703 0.9915 0.6888; 0.8311 0.2485 0.6892; 0.6665 0.1676 0.9374; 0.8348 0.4139 0.9394; 0.6738 0.4749 0.1856; 0.8615 0.7661 0.1796; 0.6697 0.6641 0.4696; 0.8363 0.9123 0.4390; 0.6928 0.5100 0.6917; 0.8395 0.7536 0.6960; 0.6677 0.6672 0.9482; 0.8348 0.9201 0.9376"}}, "run_times": ["one phase's search with PET-MAD, and its r²SCAN+rVV10 relaxations in our DFT code (96 atoms): 190 s on 4 vCPUs (AMD EPYC).", "one phase's search with PET-MAD, and its r²SCAN+rVV10 relaxations in our DFT code (96 atoms): 157 s on 8 vCPUs (AMD EPYC).", "one phase's r²SCAN+rVV10 relaxations in our DFT code as a clamped film, with starts and steps from PET-MAD (96 atoms): 131 s on 8 vCPUs (AMD EPYC).", "one route's r²SCAN+rVV10 relaxations and elastic bands in our DFT code, with starts and steps from PET-MAD (96 atoms): 3,150 s on 8 vCPUs (Intel Xeon).", "r²SCAN+rVV10 single points in our DFT code, with a search for lower electronic states and Bader charges (96 atoms): 408 s on 8 vCPUs (AMD EPYC).", "the phases, bands and saddle relaxed again in r²SCAN, in our DFT code, with steps from PET-MAD (96 atoms): 2,193 s on 8 vCPUs (Intel Xeon).", "r²SCAN single points in our DFT code, with a search for lower electronic states (96 atoms): 345 s on 8 vCPUs (Intel Xeon).", "the phases, bands and saddle relaxed again in PBEsol, in our DFT code, with steps from PET-MAD (96 atoms): 509 s on 8 vCPUs (AMD EPYC).", "PBEsol single points in our DFT code, with a search for lower electronic states (96 atoms): 140 s on 8 vCPUs (Intel Xeon).", "the phases, bands and saddle relaxed again in LDA, in our DFT code, with steps from PET-MAD (96 atoms): 920 s on 8 vCPUs (Intel Xeon).", "LDA single points in our DFT code, with a search for lower electronic states (96 atoms): 128 s on 8 vCPUs (Intel Xeon).", "HSE06 single points in our DFT code, with a search for lower electronic states (96 atoms): 1,217 s on 16 vCPUs (Intel Xeon)."]}